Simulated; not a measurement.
{"formula": "W6Ni6C", "space_group": "Fd-3m", "property": "relaxed structure and formation energy", "method": {"name": "r²SCAN", "program": "our DFT code", "known_error": "On alloys and other crystals with few anions or none in our tests, it missed measured formation enthalpies by 0.05 eV per atom and volumes by 1.5% on average. Its competing phases and elements may have used one too. Put on one zero, their energies agreed within 0.13 meV per atom in nine of ten, but about one magnetic run in fifty ended in another state."}, "notes": ["A learned potential took the relaxation's first steps, and DFT finished it. No distortion of lower symmetry was looked for, except any that an order of spins or orbitals brings, so the crystal may be unstable against one.", "The values with spin–orbit coupling rest on a further run, with no atom moved. All the others leave it out. In our tests on six compounds, our DFT code and VASP differed by 0.01 eV per atom on average in the coupling's effect on the formation energy.", "The hull is built from a list of measured and predicted phases of these elements, in the same method. Most of those were relaxed by a learned potential and then loosely by DFT, which in a few left the potential's cell as it was.", "In our tests the cohesive energies of 22 transition metals missed by 0.4 eV per atom on average, and a compound carries its elements' errors in proportion.", "The states at the Fermi level are averaged over about 0.1 eV.", "A label such as Ni1 counts that element's sites, in the structure's order.", "The formation energy is relative to bcc W, ferromagnetic fcc Ni and graphite.", "Our list of phases has no other structure of this formula, so none was compared."], "structure": {"origin_choice": 2, "cell": {"a": 10.839}, "sites": [["W", "48f", 0.4246, 0.125, 0.125], ["Ni", "16c", 0, 0, 0], ["Ni", "32e", 0.2085, 0.2085, 0.2085], ["C", "8b", 0.375, 0.375, 0.375]], "relaxed_in": "r²SCAN", "before_relaxation": {"source": "a calculated one from the Materials Project", "space_group": "Fd-3m", "origin_choice": 2, "cell": {"a": 10.848}, "sites": [["W", "48f", 0.4244, 0.125, 0.125], ["Ni", "16c", 0, 0, 0], ["Ni", "32e", 0.2085, 0.2085, 0.2085], ["C", "8b", 0.375, 0.375, 0.375]]}}, "values": {"formation_energy_eV_per_atom": -0.066, "energy_above_hull_meV_per_atom": 3, "cohesive_energy_eV_per_atom": 6.48, "band_gap_eV": 0.0, "states_at_fermi_level_per_eV_per_atom": 0.83, "unenhanced_sommerfeld_coefficient_mJ_per_K2_per_mol_of_atoms": 1.96, "density_g_per_cm3": 15.31, "volume_Å3_per_atom": 12.24, "magnetic_order": "none", "formation_energy_with_spin_orbit_eV_per_atom": -0.055, "band_gap_with_spin_orbit_eV": 0.0, "states_at_fermi_level_with_spin_orbit_per_eV_per_atom": 0.84, "dimensions_of_bonding": 3, "is_polar": false, "nearest_neighbours_Å": {"W–C": 2.17, "Ni–Ni": 2.35}, "neighbours": {"W": "1 C at 2.17 Å, 6 Ni (2 at 2.58, 2 at 2.67 and 2 at 2.69 Å) and 8 W (4 at 2.81 and 4 at 3.07 Å)", "Ni1": "6 Ni at 2.35 Å and 6 W at 2.69 Å [icosahedron]", "Ni2": "6 Ni (3 at 2.35 and 3 at 2.56 Å) and 6 W (3 at 2.58 and 3 at 2.67 Å) [icosahedron]", "C": "6 W at 2.17 Å [CW₆ octahedron]"}, "lowest_mixture_of_other_formulas": [{"formula": "WNi3", "space_group": "Pmmn", "share_of_atoms": 0.615, "formation_energy_eV_per_atom": -0.068, "structure_is_by_analogy": true}, {"formula": "W", "share_of_atoms": 0.231}, {"formula": "WC", "space_group": "P-6m2", "share_of_atoms": 0.154, "formation_energy_eV_per_atom": -0.177, "structure_is_from": "the Materials Project"}], "energy_above_that_mixture_meV_per_atom": 3}, "notes_on_the_results": {"notes": ["The relaxed crystal is itself among the listed phases, one from the Materials Project, and the Materials Project or the COD lists a sample in its space group.", "No lower state came from starting with parallel or opposed spins."]}, "run_times": {"relaxation_and_ground_state": ["The learned potential PET-OMat, first guess at the structure, which DFT may not use (26 atoms): 9 s on 4 vCPUs (Intel Xeon).", "Our DFT code, r²SCAN single point, 7 runs (26 atoms): from 11 s (5×5×5 k-mesh, light settings) to 30 s (5×5×5 k-mesh, spin-polarised, light settings) on 4 vCPUs (AMD EPYC), summing to 2.6 min.", "Our DFT code, r²SCAN single point, 6 runs: from 11 s (26 atoms, 7×7×7 k-mesh) to 85 s (52 atoms, 64 k-points, spin-polarised, light settings) on 16 vCPUs (AMD EPYC), summing to 4.0 min.", "Our DFT code, r²SCAN relaxation (26 atoms, 5×5×5 k-mesh, 6 steps): 13 s on 16 vCPUs (AMD EPYC).", "Our DFT code, r²SCAN single point with band energies (26 atoms, 5×5×5 k-mesh, bands at 47 k-points): 14 s on 16 vCPUs (AMD EPYC).", "Our DFT code, r²SCAN single point with density of states (26 atoms, 4×4×4 k-mesh, 8×8×8 k-mesh for the density of states): 14 s on 16 vCPUs (AMD EPYC).", "Our DFT code, r²SCAN+SOC single point with density of states (26 atoms, 4×4×4 k-mesh, 8×8×8 k-mesh for the density of states): 38 s on 16 vCPUs (AMD EPYC).", "Together these used 97 vCPU-minutes."]}}